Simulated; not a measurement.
{"formula": "NaFeAlH6", "space_group": "P312", "property": "band gap under pressure", "method": {"name": "r²SCAN, from cells of slightly less and more volume with the shape and atoms relaxed, at 0 K", "program": "dft", "known_error": "In our tests of r²SCAN on nine mostly stiff crystals without moments, the gap's dE/d ln V was on average 1.0 eV from the measured one and its dE/dP 7 meV per GPa, though a soft crystal's error per GPa can be many times that."}, "notes": ["The remaining notes are on the crystal's structure and ground state.", "The gap in r²SCAN is typically 20 to 30% too narrow, by our tests."], "caution": "Some of these results are doubtful; see the notes after them.", "structure": {"cell": {"a": 4.269, "c": 5.063}, "sites": [["Na", "1a", 0, 0, 0], ["Fe", "1d", "1/3", "2/3", 0.5], ["Al", "1f", "2/3", "1/3", 0.5], ["H", "6l", 0.0395, 0.3831, 0.3057]], "relaxed_in": "r²SCAN", "starting_structure": "a calculated one from the Alexandria database"}, "values": {"gap_slope_with_pressure_meV_per_GPa": -5.0, "gap_slope_with_log_volume_eV": 0.22, "least_direct_gap_slope_with_log_volume_eV": 0.18, "hydrostatic_bulk_modulus_GPa": 44.4}, "ground_state": {"method": "r²SCAN", "program": "dft", "energy_above_hull_meV_per_atom": 0, "band_gap_eV": 1.71, "magnetic_order": "none"}, "notes_on_the_results": {"notes": ["With 2% less and more volume (steps of 0.02 in ln V), and the shape and atoms relaxed, the pressure changes by +0.93 and −0.85 GPa, which is a bulk modulus of 44.4 GPa. Each 1% of volume changes a by 0.16% and c by 0.67%.", "The r²SCAN gap changes by −5 meV when squeezed and by +4 meV when stretched, so dE/d ln V is 0.22 eV and dE/dP is −5.0 meV per GPa.", "The least direct gap changes by −4 meV when squeezed and by +3 meV when stretched, so its dE/d ln V is 0.18 eV and its dE/dP is −4.0 meV per GPa.", "A slope of under 1 eV in the volume is within the method's error, so even its sign is unsure."]}, "run_times": {"this_property": ["r²SCAN relaxation in a fixed cell, 5 runs (9 atoms, 648 k-points): from 3 s (1 step) to 11 s (4 steps) on 16 vCPUs, summing to 43 s.", "r²SCAN single point with band energies, 3 runs (9 atoms, 150 k-points, bands at 58 k-points): 8 to 9 s each on 4 vCPUs (Intel Xeon), summing to 26 s.", "Together these used 13 vCPU-minutes."]}}